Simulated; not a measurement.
{"formula": "Bi2Si3O9", "space_group": "P6_3/m", "property": "core-level binding energy in X-ray photoemission", "of": {"line": "O 1s"}, "method": {"name": "HSE06 without the valence electrons' spin–orbit coupling, with a core electron taken out of one atom in a supercell of 84 atoms, and the valence electrons relaxed (ΔSCF)", "program": "dft", "known_error": "In our tests without moments, this calculation in HSE06 missed 25 measured lines of B to Ti by 0.45 eV on average, mostly on the low side."}, "notes": ["The hole leaves the supercell charged. The DFT code adds 0.58 eV for its periodic images, with the electrons' permittivity of 3.3 to 3.5 that it gives in r²SCAN.", "Counted from the valence band's top, an energy tells as much of that top as of the atom's charge, and a spectrum that is counted from the Fermi level would lie higher.", "The sites of O are numbered as the structure lists them, and a value without a site is the mean over its atoms.", "The energies are the calculation's own, with no measured line to set their scale. In the supercell, the DFT code's search for a lower state of the electrons was off. Satellites, vibrations and surfaces are left out.", "The remaining notes are on the crystal's structure and ground state.", "With spin–orbit coupling a gap in r²SCAN is usually too narrow, so it needn't be nearer the real one than the gap without."], "structure": {"cell": {"a": 6.844, "c": 9.51}, "sites": [["Bi", "4f", "1/3", "2/3", 0.0252], ["Si", "6h", 0.2793, 0.0653, 0.25], ["O", "6h", 0.0565, 0.8102, 0.25], ["O", "12i", 0.0787, 0.6632, 0.6086]], "relaxed_in": "r²SCAN", "starting_structure": "a calculated one from the Materials Project"}, "values": {"binding_energy_from_the_valence_band_top_eV": 527.9, "binding_energy_from_the_valence_band_top_by_site_eV": {"O1": 528.67, "O2": 527.52}, "counted_from": "the valence band's top"}, "ground_state": {"method": "r²SCAN", "program": "dft", "energy_above_hull_meV_per_atom": 3, "magnetic_order": "none"}, "notes_on_the_results": {"notes": ["The same calculation in plain r²SCAN gives a mean of 529.18 eV. Part of that difference is the core's own, and alike in all of the element's crystals.", "The remaining notes are on the crystal's structure and ground state.", "Without spin–orbit coupling, a wide gap in r²SCAN of an oxide of Bi is typically within about 10% of the measured edge of absorption."]}, "run_times": {"this_property": ["HSE06 single point (28 atoms, 24 k-points): 21 s on 16 vCPUs (AMD EPYC).", "r²SCAN DFPT permittivity and Born charges with their ground state (28 atoms, 48 k-points, 48-point k-mesh for the density and further k-points of its own for the field's response): 13 s on 16 vCPUs (AMD EPYC).", "pydefect, image-charge correction: 1 s on 4 vCPUs (AMD EPYC).", "HSE06 ΔSCF core-level binding energy from a ground state and a spin-polarised core-hole run, 2 runs (84 atoms, 2×2×2 k-mesh): 42 to 45 min each on 32 vCPUs (Intel Xeon).", "r²SCAN single point (28 atoms, 24 k-points): 10 s on 4 vCPUs (AMD EPYC).", "r²SCAN ΔSCF core-level binding energy from a ground state and a spin-polarised core-hole run, 2 runs (84 atoms, 2×2×2 k-mesh): 97 s to 1.7 min each on 16 vCPUs (AMD EPYC).", "Together these used 48 vCPU-hours."]}}